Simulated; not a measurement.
{"series": "Substitutes for P, and its vacancy, at the 30° Shockley partial (P core) in AlP", "what_changes": "the defect", "about": "These values are gathered from the members' own records, and the series may have further members that aren't given here. A pair of members is compared in the methods that have both. The methods disagree on it if two put it in opposite orders, each by more than any stated margin, and it's otherwise too close to tell if one is within that margin. Signs are counted likewise. A percentage is null where the mean size is within the margin. Agreement between methods doesn't show that they're right.", "quantities": [{"quantity": "the binding energy at the best place found, with the Fermi level at mid-gap unless a note says otherwise, in eV (positive for attraction)", "methods_and_checks": ["Plane-wave PAW DFT, on periodic arrays of dislocations 1 to 4 nm apart. r²SCAN relaxed the structures, and the other methods are single points. This kind of calculation missed its small check against measurements. In Si, r²SCAN binds neutral O 44% and neutral B 90% more strongly than measured, and neutral Au 53% more weakly, though measurements average over sites. A weaker check of sites, mostly against images of nitride alloys, passed with 9 of 10: in eight cases in GaN, AlN and diamond (four from one experiment) r²SCAN puts the solute on the observed side of the core, as its size alone would, and in GaN it picks the dislocation that gathers more Al, but not the one that gathers more Mg. Binding energies in other hosts, and the charge levels, are unchecked."], "members": [{"member": "vacancy", "note": "Its charge is −1 at the core and +1 in the perfect crystal. In r²SCAN the clean cell would itself take up charge at that Fermi level, so the neutral line isn't the true reference there. Its record lists other doubts.", "r²SCAN": 1.68, "HSE06": 1.42, "dielectric-dependent r²SCAN hybrid": 1.57}, {"member": "C", "note": "Its charge is −1 at the core and −1 in the perfect crystal. In r²SCAN the clean cell would itself take up charge at that Fermi level, so the neutral line isn't the true reference there. Its record lists other doubts.", "r²SCAN": 0.57, "HSE06": 0.58, "dielectric-dependent r²SCAN hybrid": 0.6}, {"member": "N", "note": "In r²SCAN the clean cell would itself take up charge at that Fermi level, so the neutral line isn't the true reference there. Its record lists other doubts.", "r²SCAN": 0.67, "HSE06": 0.68, "dielectric-dependent r²SCAN hybrid": 0.7}, {"member": "O", "note": "Its charge is −1 at the core and +1 in the perfect crystal. In r²SCAN the clean cell would itself take up charge at that Fermi level, so the neutral line isn't the true reference there. Its record lists other doubts.", "r²SCAN": 1.92, "HSE06": 1.63, "dielectric-dependent r²SCAN hybrid": 1.84}, {"member": "Al", "note": "In r²SCAN the clean cell would itself take up charge at that Fermi level, so the neutral line isn't the true reference there. Its record lists other doubts.", "r²SCAN": 2.21, "HSE06": 2.21, "dielectric-dependent r²SCAN hybrid": 2.22}, {"member": "Si", "note": "Its charge is −1 at the core and −1 in the perfect crystal. In r²SCAN the clean cell would itself take up charge at that Fermi level, so the neutral line isn't the true reference there. Its record lists other doubts.", "r²SCAN": 1.15, "HSE06": 1.13, "dielectric-dependent r²SCAN hybrid": 1.18}, {"member": "S", "note": "Its charge is −1 at the core and +1 in the perfect crystal. In r²SCAN the clean cell would itself take up charge at that Fermi level, so the neutral line isn't the true reference there. Its record lists other doubts."}, {"member": "Ga", "note": "In r²SCAN the clean cell would itself take up charge at that Fermi level, so the neutral line isn't the true reference there.", "r²SCAN": 1.77, "HSE06": 1.82, "dielectric-dependent r²SCAN hybrid": 1.78}, {"member": "Ge", "note": "Its charge is −1 at the core and −1 in the perfect crystal. In r²SCAN the clean cell would itself take up charge at that Fermi level, so the neutral line isn't the true reference there. Its record lists other doubts.", "r²SCAN": 1.07, "HSE06": 1.07, "dielectric-dependent r²SCAN hybrid": 1.09}, {"member": "As", "note": "In r²SCAN the clean cell would itself take up charge at that Fermi level, so the neutral line isn't the true reference there.", "r²SCAN": 0.1, "HSE06": 0.1, "dielectric-dependent r²SCAN hybrid": 0.1}, {"member": "Se", "note": "Its charge is −1 at the core and +1 in the perfect crystal. In r²SCAN the clean cell would itself take up charge at that Fermi level, so the neutral line isn't the true reference there. Its record lists other doubts."}, {"member": "In", "note": "Its charge is 0 at the core and +1 in the perfect crystal. In r²SCAN the clean cell would itself take up charge at that Fermi level, so the neutral line isn't the true reference there.", "r²SCAN": 1.91, "HSE06": 1.84, "dielectric-dependent r²SCAN hybrid": 1.85}, {"member": "Sb", "note": "In r²SCAN the clean cell would itself take up charge at that Fermi level, so the neutral line isn't the true reference there.", "r²SCAN": 0.48, "dielectric-dependent r²SCAN hybrid": 0.47}, {"member": "Te", "note": "Its charge is +1 at the core and +1 in the perfect crystal. In r²SCAN the clean cell would itself take up charge at that Fermi level, so the neutral line isn't the true reference there. Its record lists other doubts.", "r²SCAN": 0.09, "HSE06": 0.08, "dielectric-dependent r²SCAN hybrid": 0.08}, {"member": "Bi", "note": "In r²SCAN the clean cell would itself take up charge at that Fermi level, so the neutral line isn't the true reference there.", "r²SCAN": 0.64, "dielectric-dependent r²SCAN hybrid": 0.61}]}]}